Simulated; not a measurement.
{"formula": "Ba4Sr2La2Co4O15", "space_group": "Cc", "property": "magnetic ordering temperature, exchange couplings and magnons", "method": {"name": "r²SCAN linear response, with a classical Monte Carlo", "program": "The DFT code and UppASD 6.0.2", "known_error": "On insulators it came within a fifth of the measured ordering temperature for 10 of 16 in our first test, but within a quarter for only 3 of 11 in a second, where it gave 0.5 to 5 times the measured one."}, "notes": ["These values belong to the calculated collinear order, which may well not be the real one, and another order would have others.", "The spins are turned slightly, with all the electrons free to relax, and the energy is mapped on E = −Σ J e·e over pairs of unit vectors, so a positive J favours parallel spins.", "The response is on a k-mesh of 45 points, with 552 empty bands and a smearing of 0.05 eV.", "The response leaves out the U with which the crystal was relaxed.", "The model leaves out anisotropy, which can hold a collinear order against a small gain.", "The Curie–Weiss temperature is much rougher than an ordering temperature, and can have the wrong sign where couplings compete.", "A coupling's neighbours are the number of such pairs that an atom of its first site has, on average.", "With the same couplings, quantum spins S would have mean-field and Curie–Weiss temperatures (S + 1)/S times as large as these classical ones.", "An element's sites are numbered as they come in the structure.", "The remaining notes are on the crystal's structure and ground state.", "In our tests on oxides, the gap in r²SCAN with a U missed measured ones by 0.5 eV on average, and was about as often too wide as too narrow.", "r²SCAN+U can choose the wrong magnetic order, or give one to a crystal that really has none."], "caution": "Some of these results are doubtful; see the notes after them.", "structure": {"cell": {"a": 11.759, "b": 20.422, "c": 6.896, "beta": 90.67}, "sites": [["Ba", "4a", 0, 0.0859, 0], ["Ba", "4a", 0.0182, 0.4128, 0.4916], ["Ba", "4a", 0.2629, 0.1745, 0.4997], ["Ba", "4a", 0.2626, 0.3331, 0.1824], ["Sr", "4a", 0.2603, -0.0001, 0.6765], ["Sr", "4a", 0.4747, 0.2616, 0.8384], ["La", "4a", 0.0457, 0.2619, 0.8391], ["La", "4a", 0.2599, 0.4769, 0.8329], ["Co", "4a", 0.0203, 0.4124, 0.0002], ["Co", "4a", 0.2607, 0.1739, 0.0061], ["Co", "4a", 0.262, 0.3326, 0.6434], ["Co", "4a", 0.5001, 0.411, 0.0028], ["O", "4a", 0.0349, 0.1623, 0.6427], ["O", "4a", 0.1182, 0.0418, 0.4122], ["O", "4a", 0.1205, 0.4705, 0.1314], ["O", "4a", 0.1327, 0.3773, 0.83], ["O", "4a", 0.1328, 0.1949, 0.1389], ["O", "4a", 0.1423, 0.2934, 0.5098], ["O", "4a", 0.2593, 0.2479, 0.8343], ["O", "4a", 0.2637, 0.4163, 0.4962], ["O", "4a", 0.2715, 0.0911, 0.9128], ["O", "4a", 0.3831, 0.376, 0.8318], ["O", "4a", 0.3865, 0.2927, 0.4949], ["O", "4a", 0.3958, 0.1944, 0.1467], ["O", "4a", 0.3952, 0.0436, 0.4198], ["O", "4a", 0.3987, 0.4678, 0.1346], ["O", "4a", 0.4937, 0.1634, 0.6325]], "relaxed_in": "r²SCAN+U (U = 2.3 eV on Co)", "starting_structure": "a calculated one from the Materials Project"}, "values": {"curie_temperature_K": null, "mean_field_temperature_K": null, "curie_weiss_temperature_K": -247, "model_keeps_the_order": false, "magnon_bandwidth_meV": null, "mean_spins_with_what_they_induce_μB": {"Co1": 3.91, "Co2": 3.91, "Co3": 3.74, "Co4": 3.89}, "chief_couplings": [{"pair": "Co3–Co4", "distance_Å": 4.05, "neighbours": 1, "spins": "opposed", "J_meV": -43.6}, {"pair": "Co2–Co3", "distance_Å": 4.09, "neighbours": 1, "spins": "opposed", "J_meV": -40.5}, {"pair": "Co1–Co3", "distance_Å": 4.12, "neighbours": 1, "spins": "opposed", "J_meV": -39.0}, {"pair": "Co2–Co4", "distance_Å": 5.6, "neighbours": 1, "spins": "parallel", "J_meV": 2.0}, {"pair": "Co1–Co2", "distance_Å": 5.63, "neighbours": 1, "spins": "parallel", "J_meV": -1.7}, {"pair": "Co1–Co2", "distance_Å": 6.15, "neighbours": 1, "spins": "parallel", "J_meV": -1.5}, {"pair": "Co1–Co4", "distance_Å": 5.64, "neighbours": 1, "spins": "parallel", "J_meV": 1.5}, {"pair": "Co2–Co2", "distance_Å": 7.46, "neighbours": 2, "spins": "parallel", "J_meV": -1.3}]}, "ground_state": {"method": "r²SCAN+U", "program": "dft", "energy_above_hull_meV_per_atom": 0, "magnetic_order": "ferrimagnetic", "kind_of_order_is_decided_in_this_method": false}, "notes_on_the_results": {"notes": ["In this calculation it is an insulator. The moments on O1 (0.24 μB), O2 (0.27 μB), O3 (0.18 μB), O4 (0.12 μB), O5 (0.26 μB), O6 (0.27 μB), O7 (0.12 μB), O8 (0.13 μB), O9 (0.26 μB), O11 (0.14 μB), O12 (0.18 μB), O13 (0.27 μB), O14 (0.18 μB) and O15 (0.25 μB) count as induced, and not as spins.", "All of one atom's couplings add up to: Co1 +37.2, Co2 +37.6, Co3 +128, Co4 +46.6 meV. In such a sum each counts as positive where it favours this order. The model fades them out between 7 and 14 Å, and each sum is of the faded ones, though the chief couplings are given whole. In the model, parallel spins lie 64 meV per spin above this order, with the structure held.", "Cooled in UppASD, the model ends in a spiral or canted state, 1.4 meV per spin below this order. That gain is 4.3% of the cooled state's energy. In that state the Co1–Co2 pairs at 6.15 Å that are parallel in this order have a mean cosine of −0.64, and the Co2–Co2 pairs at 7.46 Å that are parallel in this order have a mean cosine of −0.74.", "In a classical Monte Carlo (UppASD) the cooled state orders at 23 K, against 287 K in mean field. Since that state isn't the collinear order that was calculated, neither of its temperatures is given as a value. Many other orders have almost the same energy, and the order in which the simulated sample began may only be frozen in, so the Monte Carlo's figure is an upper bound. In a ferrimagnet the Curie–Weiss temperature describes only the susceptibility far above the transition, and says little about the transition itself.", "The remaining notes are on the crystal's structure and ground state.", "The magnetic order is undecided, since the lowest states are too close to rank with confidence."]}, "run_times": {"this_property": ["r²SCAN single point (54 atoms, 24 k-points, spin-polarised, light settings): 65 s on 16 vCPUs (AMD EPYC).", "r²SCAN single point with exchange couplings (54 atoms, 45 k-points, spin-polarised): 45 min on 32 vCPUs (Intel Xeon).", "UppASD, classical Heisenberg Monte Carlo temperature scan with the model's ground state (8 spins and 468 couplings per cell, supercells of some thousands of spins): 35 s on 16 vCPUs (Intel Xeon).", "Together these used 25 vCPU-hours."]}}